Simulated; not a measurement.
{"formula": "Bi2S3", "space_group": "Pnma", "property": "the electronic and static permittivities, Born charges and optical vibrations at Γ", "method": {"name": "the dielectric response, starting from the crystal as relaxed in PBEsol", "program": "our DFT code", "run_in": "PBEsol", "as_run": ["Our DFT code calculated the response to a field and the vibrations at Γ by perturbation theory in PBEsol, for the relaxed crystal. The k-mesh may be coarse for the vibrations. It wasn't refined further, since a small error in their forces would change the static permittivity by under 4%."], "by_quantity": ["birefringence: PBEsol, of the electrons alone, at long wavelengths; in size", "refractive index: PBEsol, of the electrons alone, at long wavelengths"], "in_general": "Perturbation theory gives the electronic permittivity and, except in most magnets, the Born charges. Where it can't take the ground state's functional, another stands in. Harmonic vibrations give the ions' part. Against measurements, r²SCAN's electronic permittivity was typically 5% off (HSE06's 2%), at worst 31% high or 66% low, and the top frequency 3%. Across 120 crystals, r²SCAN's static permittivity was typically 4% off below 20, and 21% above. Our DFT code gives the electrons' response and force constants. A repeat uses VASP. Our own scripts take slopes where runs give only forces or Berry phases, impose symmetry and sum rules, find the modes, and apply Gonze and Lee's formulas."}, "caution": "Some of these results are doubtful; see the notes after them.", "structure": {"cell": {"a": 11.179, "b": 3.965, "c": 10.945}, "sites": [["Bi", "4c", 0.0085, 0.25, 0.1754], ["Bi", "4c", 0.3347, 0.25, 0.9695], ["S", "4c", 0.0493, 0.25, 0.6295], ["S", "4c", 0.2174, 0.25, 0.3059], ["S", "4c", 0.377, 0.25, 0.5566]], "relaxed_in": "PBEsol", "starting_structure": "a measured one from the Crystallography Open Database"}, "values": {"electronic_permittivity": 15.29, "static_permittivity": 67.5, "refractive_index": 3.91, "birefringence": 0.457, "lowest_optical_vibration_at_Γ_in_cm⁻¹": 22, "highest_vibration_at_Γ_without_the_longitudinal_shift_in_cm⁻¹": 289, "highest_vibration_at_Γ_with_the_longitudinal_shift_in_cm⁻¹": 289}, "notes_on_the_results": {"notes": ["Our DFT code calculated the response to a field and the vibrations at Γ by perturbation theory in PBEsol, for the relaxed crystal. The k-mesh may be coarse for the vibrations. It wasn't refined further, since a small error in their forces would change the static permittivity by under 4%.", "Electronic permittivity ε∞, with the ions held: 13.03 along a, 16.31 along b and 16.53 along c, with a mean of 15.29. Well below the gap and above the vibrations, the mean gives a refractive index of 3.910, and the birefringence is 0.457. Light that passes straight through the layers has indices of 4.039 and 4.066, which differ by 0.027. In PBEsol, whose gaps are usually too narrow, the least direct gap is only 1.26 eV, and spin–orbit coupling is left out, so the index and the figures that follow from it may be far off.", "Born charges in e, as means over directions: Bi1 +5.61 (principal values +3.86, +5.52 and +7.46), Bi2 +5.09 (principal values +4.05, +4.46 and +6.77), S1 −3.65 (principal values −4.50, −4.14 and −2.32), S2 −3.28 (principal values −3.85, −3.58 and −2.41), S3 −3.77 (principal values −4.56, −4.42 and −2.33).", "Static permittivity, with the ions free and the cell held: 28.3 along a, 85.8 along b and 88.3 along c, with a mean of 67.5. For a field straight across the layers it is 28.3. Of the 52.2 that the ions add to the mean, 18.7 comes from the vibration at 114 cm⁻¹ (kinetic energy 81% S and 19% Bi), 10.8 from that at 118 cm⁻¹ (78% S and 22% Bi) and 6.03 from that at 84 cm⁻¹ (85% Bi and 15% S). The lowest vibration that adds 0.1 or more is at 28 cm⁻¹ (91% Bi), and adds 1.16. The polar vibrations' mean frequency, weighted by what each adds and taken over inverse squares, is 79 cm⁻¹.", "Optical vibrations at Γ, without the longitudinal shift, run from 22 to 289 cm⁻¹, and number 57. The lowest one's kinetic energy is 86% Bi and 14% S, and the highest one's 92% S. With the field that a long polar wave brings, the highest frequency in any direction is 289 cm⁻¹."], "on_the_method": {"caveats": ["In PBEsol, whose gaps are usually too narrow, the least direct gap is only 1.26 eV, and spin–orbit coupling is left out, so the index and the figures that follow from it may be far off."]}}, "run_times": {"this_calculation": ["Our DFT code, PBEsol DFPT Γ-point phonons, permittivity and Born charges with their ground state (20 atoms, 48 k-points, 256-point k-mesh for the field's response in a reduced basis): 11 min on 16 vCPUs (Intel Xeon).", "Our DFT code, PBEsol DFPT permittivity and Born charges with their ground state (20 atoms, 216 k-points, 864-point k-mesh for the field's response in a reduced basis): 12 min on 32 vCPUs (AMD EPYC).", "Together these used 9.2 vCPU-hours."]}}